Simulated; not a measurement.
{"step": "SiH3N(CH3)2* → SiH2N(CH3)2* + H*", "covered_by": "N(CH3)2*, 4 in the cell, or 3.4 a nm²", "face": "CoSi(100)", "about": "Part of a network of reactions for the thermal atomic layer deposition of CoSi on itself. The slab was cut from the crystal at rev-vdW-DF2's lattice (a = 4.419 Å), and is 7.5 Å thick, with its lowest 50% of atoms held and Co and Si outermost. In rev-vdW-DF2 it had the lowest surface energy, by only 1 to 3%, of 29 endings of 6 low-index faces that aren't polar, each in its smallest cell, at chemical potentials midway between those of the film's equilibria with its two neighbouring solids. In rev-vdW-DF2's tests of this slab with Cl, CO and an adatom, a finer k-mesh than the energies' moved an energy of adsorption by up to 0.008 eV (0.5%), a wider cell (where the site was the same) by 0.005 eV (0.3%), and more held layers by 0.01 eV (0.7%), where the percentages are of those energies' mean size. The clean slab has no moment in rev-vdW-DF2, but r²SCAN+rVV10 has a magnetic state that is 20 meV an atom lower, which isn't used.", "method": "Plane-wave PAW DFT in our DFT code. rev-vdW-DF2 made the structures and vibrations, from starts that learned potentials proposed, and r²SCAN+rVV10, optB88-vdW and RPBE are single points on those structures. optB88-vdW is close kin to rev-vdW-DF2, so their agreement shows little. RPBE has no dispersion, so it binds large fragments too weakly, to the slab and to each other. A star marks what is adsorbed. Energies are electronic, with no zero-point energy unless they say so. PET-MAD ran with D3 dispersion. The slab is Co48Si48, with its lowest 48 atoms held, in a cell of 1.17 nm² by 25 Å, with a dipole correction. Its k-mesh is 2×2 shifted for structures and 3×3 for energies, which are extrapolated from a Gaussian smearing of 0.2 eV. Each energy had a search for lower electronic states. rev-vdW-DF2's also tested for a magnet, and the other methods have spin only where it found one. In a bond or a structure the slab's atoms are marked (s) and the layer's (l), and z is from the slab's highest atom under the layer alone. Atoms count as bonded within 1.22 times the sum of their covalent radii plus 0.1 Å, and hollows of different stacking aren't told apart. Wavenumbers are with the slab held still, so by the reduced mass the stretch of a bond to one of its atoms is too low, by up to about half where that atom is much the lighter. The layer is held still too, so the stretch of a heavy atom's bond to one of its light atoms can be several times too low. The layer's copies are spectators, and whatever the equation names is added to them. Every structure has that same count, which stay whole on the slab but are arranged anew, and its energy is taken against the layer alone, as its own search arranged it, which needn't be the lowest way. What is added can squeeze the spectators into the rest of a small cell, which can cost more than on a wide face at this coverage. Only a metal atom that is added, bare or in a complex, may bond to spectators, and not if one of its ligands is their like. Any other bond to one counts as another species, and so as another step. Whether such a layer would form, or last at a process's temperature, isn't tested here. Each reactant and product is at its lowest found, in a cell of its own with the whole layer. But SiH3N(CH3)2* was sought by landing the free molecule, so a lower form may lie behind a barrier. A path may pass through such a form, and the values still count from the given one.", "the_layer_alone_in_rev-vdW-DF2": {"copies_by_their_bonds": {"N to 1 Co and 1 Si": 4}}, "search": "The learned potential PET-MAD began 18 scans and 40 guesses with the bonds half made, tried tops in 64 further arrangements of the spectators, and refined the lowest. DFT tried 3 of its lowest paths, and a lower one may exist. Moves between sites, of the spectators too, are taken to be faster than the step.", "known_errors": ["Against 15 barriers of small molecules on Ru, Rh, Ir and NiAl, derived from measurements (three are those of functionals that match molecular beams, one of them RPBE), the mean absolute error was 0.41 eV (46% of the mean size) in rev-vdW-DF2, 0.50 (55%) in r²SCAN+rVV10, 0.35 (39%) in optB88-vdW and 0.16 (18%) in RPBE. On average rev-vdW-DF2 put the 7 from the gas 0.56 eV (77%) too low, the 5 splittings on the surface 0.29 eV (31%) too low and the 3 recombinations 0.28 eV (22%) too high. In rev-vdW-DF2, 29 differences between them of over 0.2 eV (0.87 on average) were 58% off, and 86% had the right sign. So rev-vdW-DF2 missed our pass mark (0.2 eV and 25%, with differences under 50% off and 85% right in sign). RPBE met it. Trends between faces are barely tested. No measured case had a halogen, a precursor or a large ligand, or was on Mo or a silicide.", "That check is of clean faces. Among spectators only two values were checked, water's binding among O on Ru and CO's barrier to burning among O on Rh (with 0.44 of a layer, against the measured 0.5), and the mean absolute error was 0.18 eV (20% of the mean size) in rev-vdW-DF2, 0.33 (37%) in r²SCAN+rVV10, 0.18 (21%) in optB88-vdW and 0.27 (30%) in RPBE. These are too few for a pass.", "A lower arrangement may exist. A fragment that is no step's reactant has seldom had such a start.", "Of 161 random states and tops on covered faces, a search twice as long from another seed found one lower by over 0.1 eV for 29 (18%), by 1.12 eV at most, and only a higher one for 25. It found one for 1 of the 2 that had none.", "In 14 random cases with no spin in the narrower cells, VASP's r²SCAN+rVV10 gave the saddles' heights over their two ends within 0.008 eV of this program's on average (1.0% of their mean size), and 0.04 eV at worst."], "outcome": "The top is a saddle that was converged on DFT's forces, with a negative curvature along its mode. DFT relaxations from its two sides gave the structures before and after it. Those could stop at 0.05 eV/Å, so either may be a shelf and no true minimum.", "top_above_the_reactants_eV": {"covered": {"rev-vdW-DF2": 0.04, "r²SCAN+rVV10": 0.06, "optB88-vdW": 0.08, "RPBE": 0.09, "range": "0.05 eV, of values near zero (0.04 eV without RPBE)"}, "clean": {"rev-vdW-DF2": 0.07, "r²SCAN+rVV10": 0.09, "optB88-vdW": 0.09, "RPBE": 0.08}}, "top_above_the_free_molecule_eV": {"covered": {"rev-vdW-DF2": -1.12, "r²SCAN+rVV10": -1.43, "optB88-vdW": -1.06, "RPBE": 0.84, "range": "2.27 eV, 204% of their mean size (0.37 eV without RPBE)", "signs": "differ, but only by RPBE's"}, "clean": {"rev-vdW-DF2": -1.98, "r²SCAN+rVV10": -2.25, "optB88-vdW": -1.88, "RPBE": -0.73}}, "rise_of_the_top_from_the_clean_face_eV": {"rev-vdW-DF2": 0.85, "r²SCAN+rVV10": 0.82, "optB88-vdW": 0.82, "RPBE": 1.57, "range": "0.75 eV, 74% of their mean size (0.03 eV without RPBE)", "signs": "agree"}, "entrance": "PET-MAD pressed the molecule through the layer onto the slab and lifted it off in several ways, and DFT relaxed only the highest point of the lowest one or two, with the height of its centre held and springs that keep its bonds from stretching far, which can raise it. A point whose layer then moved by over 0.8 Å is passed over, so the easiest way in may be lower. It lay 3.6 Å from the slab, and at -0.29 eV against the free molecule in rev-vdW-DF2. So no clear barrier over the gas was seen, but the potential may hide one further in. The layer moved by up to 0.3 Å in that relaxation, so a point further in may lie higher.", "rates": {"about": "By transition-state theory, at kT/h over the highest in free energy of the top and the two sides, with no tunnelling, diffusion or count of equivalent paths. Where two fragments meet, a constant is per site, and is to be multiplied by both coverages. The adsorbate's atoms vibrate harmonically on a rigid slab, with imaginary modes and those under 50 cm⁻¹ raised to that, which understates the entropy of what is loosely bound. They leave out the layer's own vibrations and the entropy of its arrangements. The products apart have no energy here, so no rise to them is counted.", "°C": [200, 300, 400], "forward": {"rev-vdW-DF2_zero_point_change_to_the_top_eV": -0.05, "rev-vdW-DF2_prefactor_over_the_top_at_300_°C_per_s": "8.7e+12", "log10_rate_constant_per_s": {"rev-vdW-DF2": [13.0, 13.0, 13.1], "r²SCAN+rVV10": [12.8, 12.8, 12.9], "optB88-vdW": [12.6, 12.7, 12.8], "RPBE": [12.4, 12.6, 12.7], "range": [0.6, 0.4, 0.4], "range_without_RPBE": [0.4, 0.3, 0.3]}}, "from_the_gas": {"about": "Of an ideal gas that is trapped at every collision, and then either leaves or takes this step, on 15 sites a nm². It assumes a free way to where the path begins, which may be a ready hole in the layer, so the real chance may be orders of magnitude lower.", "collisions_per_site_and_s_at_10_Pa": [9300.0, 8500.0, 7800.0], "log10_chance_per_collision_if_the_way_in_is_free": {"rev-vdW-DF2": [0.0, 0.0, 0.0], "r²SCAN+rVV10": [0.0, 0.0, 0.0], "optB88-vdW": [0.0, 0.0, 0.0], "RPBE": [-15.6, -13.9, -12.7], "range": [15.6, 13.9, 12.7], "range_without_RPBE": [0.0, 0.0, 0.0]}}}, "in_rev-vdW-DF2": {"apart": {"SiH3N(CH3)2*": "N to 1 Si; Si to 1 Co and 1 Si; H to 1 Co"}, "along_the_path": {"before": {"eV_against_the_top_on_the_structures_mesh": -0.03, "parting_Si10–H13_Å": 1.83, "bonded": "N to 1 Si; Si to 1 Co and 1 Si; H to 1 Co"}, "top": {"eV_against_the_top_on_the_structures_mesh": 0.0, "parting_Si10–H13_Å": 2.2, "bonded": "N to 1 Si; Si to 1 Co and 1 Si; H to 1 Co"}, "after": {"eV_against_the_top_on_the_structures_mesh": -0.14, "parting_Si10–H13_Å": 2.78, "bonded": "N to 1 Si; Si to 1 Co and 1 Si; H to 2 Co"}}, "at_the_top": {"bonds_to_the_slab_Å": {"N5–Si(s)": [2.02], "Si10–Co(s)": [2.19], "Si10–Si(s)": [2.79], "H13–Co(s)": [1.5]}, "own_bonds_Å": {"C1–N5": 1.48, "N5–C6": 1.48, "N5–Si10": 1.88, "Si10–H11": 1.5, "Si10–H12": 1.5}, "bader_charge_e": -0.25, "bader_charges_e": {"C1": 0.28, "N5": -1.48, "C6": 0.29, "Si10": 2.05}, "work_function_eV": {"the_layer_alone": 3.45, "with_it": 3.31}, "wavenumbers_cm-1": "375i 93 126 161 203 226 260 265 319 329 366 407 453 544 558 713 825 901 973 1021 1075 1119 1145 1212 1375 1404 1411 1419 1429 1440 1943 2078 2160 2886 2903 2953 2988 3004 3034", "to_the_nearest_spectators_Å": ["H2–H(l) 2.00", "H11–H(l) 2.04", "Si10–H(l) 2.66"], "structure_Å": "C1 0.00 0.00 2.41; H2 -0.97 0.41 2.09; H3 0.10 -0.99 1.95; H4 0.04 -0.09 3.51; N5 1.09 0.87 1.94; C6 1.04 2.17 2.65; H7 0.11 2.70 2.38; H8 1.90 2.79 2.33; H9 1.09 2.02 3.74; Si10 2.78 0.04 2.00; H11 2.44 -1.24 2.68; H12 3.41 0.80 3.13; H13 4.66 0.26 0.88; Si(s) 1.25 1.18 -0.04; Co(s) 3.51 0.10 -0.07; H(l) -2.44 1.45 2.94; H(l) 1.37 -2.95 3.01; H(l) 4.60 1.96 1.82"}}, "notes": ["In RPBE the reactant lies above the free molecule at this structure, so barriers and rates from that state mean little there."], "doubts": ["Some of these results are doubtful; see the notes after them."], "notes_on_the_results": {"doubts": ["On PET-MAD 6 of 56 starts of SiH3N(CH3)2* broke up, so it may split where it reaches the slab, as most of those starts put it in a ready hole in the layer. Its state is only the lowest that stayed whole.", "In rev-vdW-DF2 2 of 5 starts of SiH3N(CH3)2* on the clean face didn't stay as they were. The lowest of those became SiH2N(CH3)2* + H*, 0.10 eV below the given state, which may be short-lived.", "On PET-MAD 37 of 112 starts of SiH3N(CH3)2* on the clean face broke up, so it may split as it lands. Its state is only the lowest that stayed whole."]}, "run_times": ["a search for a fragment's layers with the learned potential PET-MAD (168 atoms): 3,840 s on 16 vCPUs (AMD EPYC).", "anneals by molecular dynamics, and relaxations with a learned potential, and not DFT (132 atoms): 106 s on one shared H100.", "relaxations with a learned potential, and not DFT (132 atoms): 1 s on one shared H100.", "rev-vdW-DF2 relaxation of a slab in our DFT code, 5 runs (132 atoms): 97 to 336 s each on 16 vCPUs (AMD EPYC, Intel Xeon).", "rev-vdW-DF2 single point on a slab in our DFT code, with a search for lower electronic states, 3 runs (132 to 145 atoms): 47 to 907 s each on 16 vCPUs (AMD EPYC, Intel Xeon).", "a search for a fragment's poses with the learned potential PET-MAD (109 atoms): 1,378 s on 16 vCPUs (AMD EPYC).", "a search for a step's saddles with the learned potential PET-MAD, 2 runs (109 to 145 atoms): 1,131 to 1,495 s each on 16 vCPUs (AMD EPYC, Intel Xeon).", "a search for a fragment's poses among spectators with the learned potential PET-MAD (145 atoms): 1,914 s on 16 vCPUs (Intel Xeon).", "rev-vdW-DF2 search for a saddle and its ends in our DFT code, with the learned potential PET-MAD choosing the steps (145 atoms): 1,128 s on 16 vCPUs (Intel Xeon).", "r²SCAN+rVV10 single point on a slab in our DFT code, with a search for lower electronic states, 2 runs (132 to 145 atoms): 137 to 549 s each on 16 vCPUs (AMD EPYC, Intel Xeon).", "optB88-vdW single point on a slab in our DFT code, with a search for lower electronic states, 2 runs (132 to 145 atoms): 78 to 88 s each on 16 vCPUs (AMD EPYC, Intel Xeon).", "RPBE single point on a slab in our DFT code, with a search for lower electronic states, 2 runs (132 to 145 atoms): 42 to 57 s each on 16 vCPUs (AMD EPYC).", "rev-vdW-DF2 force constants of an adsorbate by finite differences in our DFT code, 3 runs (145 atoms): 492 to 1,243 s each on 16 vCPUs (AMD EPYC, Intel Xeon)."]}